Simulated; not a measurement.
{"formula": "Cr8Fe", "space_group": "I4/mmm", "property": "magnetocrystalline anisotropy and orbital moments", "method": {"name": "r²SCAN with spin–orbit coupling, in the projected form, by second variation, summed by tetrahedra, without the spins' canting", "program": "dft", "known_error": "On 20 ferromagnetic metals in our tests, given their measured structures and orders, it had the measured easy direction for 16 and the anisotropy constant within a factor of two for 10, but another order can reverse its sign. r²SCAN has no unique form for spins that can tilt. On 60 random magnets with small cells, in the DFT code but with smearing, older PAW data and coarser k-meshes, the spin–orbit part in its multicollinear form, which we trust less, differed from the projected form's by a median of 21%, and had the other sign for 6."}, "notes": ["The anisotropy is for 0 K, and includes the dipolar energy. We haven't tested the orbital moments against measurements.", "The remaining notes are on the crystal's structure and ground state.", "r²SCAN puts the magnetic metals Cr, Fe and Co too low in energy beside many of their compounds, so one that has been made can seem unstable, most of all where that element is among its competing phases.", "r²SCAN can give a metal moments that are too large, or that the real one lacks, and can choose the wrong order."], "structure": {"cell": {"a": 8.792, "c": 2.95}, "sites": [["Cr", "8h", 0.3348, 0.3348, 0], ["Cr", "8i", 0.3307, 0, 0], ["Fe", "2a", 0, 0, 0]], "relaxed_in": "r²SCAN", "starting_structure": "a calculated one from the Alexandria database"}, "values": {"anisotropy_constant_MJ_per_m3": -0.055, "anisotropy_energy_meV_per_magnetic_atom": -0.0049, "easy_plane_at_right_angles_to": "c", "direction_is_clear_of_the_k_point_error": true, "orbital_moments_μB": {"spins along c": {"Cr1": -0.009, "Cr2": -0.01, "Fe": 0.032}, "spins along a": {"Cr1": -0.009, "Cr2": -0.011, "Fe": 0.032}}}, "ground_state": {"method": "r²SCAN", "program": "dft", "energy_above_hull_meV_per_atom": 96, "magnetic_order": "antiferromagnetic"}, "notes_on_the_results": {"notes": ["In the calculated order, spins are opposed in all of the Cr1–Cr2 pairs at 2.53 Å and in all of the Cr2–Cr2 pairs at 2.57 Å. An element's sites are numbered as they come in the structure. The real crystal's pattern can be another.", "Spin–orbit coupling is added to the collinear state by second variation. In r²SCAN the spin moments within atomic spheres are Cr1 ±2.44, Cr2 ±2.46, Fe ±0.46 μB. The magnetic atoms are taken to be those of Cr1 and Cr2.", "The spins lie in the plane at right angles to c. Along c they cost 0.0049 meV per magnetic atom more, so K = −0.055 MJ/m³, to within about 0.015 from the k-points and how they are summed.", "In meV per magnetic atom, the energy along a less that along c is made of −0.0085 from spin–orbit coupling in second variation with smearing, +0.0011 from removing the smearing and +0.0025 from the dipolar fields between the atoms (without a sample's shape). Half the change in each element's spin–orbit energy is Cr −0.0047, Fe −0.0040. That splits what two elements cause together equally between them, and would add up to the first part if second order were exact.", "Orbital moments are means over a site's atoms, projected on orthogonalised (Löwdin) atomic orbitals, in second variation, and positive where parallel to the atom's spin.", "The dipolar part is summed over the spin density of the run without spin–orbit coupling. It leaves out each atom's field on itself, taking an atom to be all the points that lie nearest to it. With touching spheres as the atoms, it would be +0.0023 meV per magnetic atom, in place of +0.0025.", "In its projected form, r²SCAN sees the spin density only along the direction that is being tested, so a tilt of the spins away from that direction has no exchange field. Symmetry lets the spins cant when they lie along some of these directions. The projected form leaves out the energy of that canting, which can exceed the whole anisotropy, and reverse its sign.", "The finest k-mesh has 1,296 points. The directions' energies are summed on it by tetrahedra, which have no smearing but converge more slowly with the k-mesh. The density, the spin and orbital moments and the elements' shares have a Gaussian smearing of 0.1 eV. The PAW data and the cutoff, of 561 eV, are the defaults of the DFT code."]}, "run_times": {"this_property": ["r²SCAN single point (18 atoms, 162 k-points, spin-polarised): 36 s on 8 vCPUs (Intel Xeon).", "NumPy and SciPy, dipolar sum over the spin density: 10 s on 8 vCPUs (Intel Xeon).", "r²SCAN single point with force-theorem magnetic anisotropy, continued from the converged state (18 atoms, 162 k-points, 1,296-point k-mesh for the non-self-consistent bands, spin-polarised): 12 min on 8 vCPUs (Intel Xeon).", "Together these used 1.7 vCPU-hours."]}}